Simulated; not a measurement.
{"formula": "La6Ag2O", "space_group": "P2_1/c", "property": "Bader charges", "method": {"name": "r²SCAN, with Bader's analysis of the density", "program": "our DFT code", "known_error": "In our tests on over 100 crystals, our DFT code's and VASP's mean charges of an element differed by 0.01 e in the median, and by about 0.3 e at most, in perchlorates, where our DFT code's match a calculation with all the electrons."}, "notes": ["Sites are numbered by element in the order of the structure's list, and are given only where an element's atoms differ by 0.05 e or more.", "A Bader charge is not an oxidation state: in a salt it's usually smaller, and in an alloy it also counts how the atoms share the space.", "Our own script averages the atoms' charges, and gives any maximum of the density on a bond between two like atoms of a non-metal or metalloid to those atoms.", "Electrons between the atoms, as in an electride, count as an atom's unless the density has a maximum there."], "structure": {"cell": {"a": 6.738, "b": 7.406, "c": 12.662, "beta": 121.93}, "sites": [["La", "4e", 0.1066, 0.0229, 0.2375], ["La", "4e", 0.2206, 0.704, 0.052], ["La", "4e", 0.3703, 0.1775, 0.0473], ["Ag", "4e", 0.3232, 0.0989, 0.7442], ["O", "2a", 0, 0, 0]], "relaxed_in": "r²SCAN", "starting_structure": "a calculated one from the Alexandria database"}, "values": {"mean_charges_e": {"La": 0.82, "Ag": -1.68, "O": -1.45}, "charges_of_unlike_sites_e": {"La1": 0.92, "La2": 0.73, "La3": 0.8}, "mean_basin_volumes_Å3": {"La": 31.0, "Ag": 33.8, "O": 13.3}, "electrons_outside_the_atoms_per_formula_unit": 0.09}, "ground_state": {"method": "r²SCAN", "program": "our DFT code", "energy_above_hull_meV_per_atom": 47, "magnetic_order": "none"}, "notes_on_the_results": {"notes": ["The density has maxima away from the nuclei, whose 0.09 electrons per formula unit belong to no atom."]}, "run_times": {"this_property": ["Our DFT code, r²SCAN single point with Bader charges (18 atoms, 180 k-points): 63 s on 16 vCPUs (Intel Xeon)."]}}